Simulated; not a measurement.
{"formula": "XeF3", "space_group": "P2_1/c", "property": "spin–orbit splittings at the band edges", "method": {"name": "r²SCAN with spin–orbit coupling", "program": "dft", "known_error": "In our tests on 11 semiconductors with no atom heavier than tellurium, r²SCAN's split-off energies were typically 5% under the measured ones (in Carrier and Wei, arXiv:cond-mat/0403409), while its gaps are usually too narrow, and its spin splittings have had only one test against measurement (Sakano et al., arXiv:1205.3005)."}, "notes": ["The bands, and so the gap, were made self-consistent with spin–orbit coupling, with no atom moved.", "The crystal has an inversion, which with time reversal keeps every level twofold, so no band's spins are split.", "Coordinates of k are in the reciprocal axes of the conventional cell.", "The remaining notes are on the crystal's structure and ground state.", "In a crystal of molecules, the gap in r²SCAN+rVV10 was typically 35 to 45% narrower than by G₀W₀ in our tests.", "With spin–orbit coupling a gap in r²SCAN+rVV10 is usually too narrow, so it needn't be nearer the real one than the gap without."], "structure": {"cell": {"a": 6.316, "b": 7.254, "c": 6.182, "beta": 92.58}, "sites": [["Xe", "2a", 0, 0, 0], ["Xe", "2d", 0.5, 0, 0.5], ["F", "4e", -0.0052, 0.0872, 0.6987], ["F", "4e", 0.2874, 0.5979, 0.4741], ["F", "4e", 0.3238, 0.1907, 0.3378]], "relaxed_in": "r²SCAN+rVV10", "starting_structure": "a measured one from the Crystallography Open Database"}, "values": {"r²SCAN_gap_without_the_coupling_eV": 3.54, "r²SCAN_gap_with_the_coupling_eV": 3.18, "valence_top_at": "Γ", "conduction_bottom_at": "near k = (0.38, 0, 0.42)", "valence_spin_splitting_meV": 0, "valence_spin_splitting_coefficient_α_eV_Å": 0, "conduction_spin_splitting_meV": 0, "conduction_spin_splitting_coefficient_α_eV_Å": 0}, "ground_state": {"method": "r²SCAN+rVV10", "program": "dft", "energy_above_hull_meV_per_atom": 3, "magnetic_order": "none"}, "notes_on_the_results": {"notes": ["Without the coupling, neither edge is a threefold level that lies clear of the other bands, so no split-off energy is given.", "The remaining notes are on the crystal's structure and ground state.", "Its volume ends 9% smaller than in the measured structure from which it began. The calculation leaves out thermal and zero-point expansion."]}, "run_times": {"this_property": ["r²SCAN single point (16 atoms, 36 k-points): 8 s on 4 vCPUs (AMD EPYC).", "r²SCAN single point (16 atoms, 144 k-points): 7 s on 16 vCPUs (AMD EPYC).", "r²SCAN single point with band energies (16 atoms, 36 k-points, bands at 99 k-points): 11 s on 16 vCPUs (AMD EPYC).", "r²SCAN single point with band energies (16 atoms, 36 k-points, bands at 37 k-points): 15 s on 4 vCPUs (AMD EPYC).", "r²SCAN+SOC single point with band energies (16 atoms, 36 k-points, with a search for the band edges over many further k-points): 9 s on 16 vCPUs (AMD EPYC).", "Together these used 8.7 vCPU-minutes."]}}